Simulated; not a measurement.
{"formula": "BaO", "space_group": "P6_3/mmc", "property": "relaxed structure and formation energy", "method": {"name": "r²SCAN", "program": "dft", "known_error": "On oxides and halides in our tests, it missed measured formation enthalpies by 0.07 eV per atom and volumes by 1% on average. Its competing phases and elements may have used any of our builds. Put on one zero, their energies agreed within 0.13 meV per atom in nine of ten, but about one magnetic run in fifty ended in another state."}, "notes": ["A learned potential took the relaxation's first steps, and DFT finished it. No distortion of lower symmetry was looked for, except any that an order of spins or orbitals brings, so the crystal may be unstable against one.", "The hull is built from a list of measured and predicted phases of these elements, in the same method. Most of those were relaxed by a learned potential and then loosely by DFT, which in a few left the potential's cell as it was.", "A label such as Ba1 counts that element's sites, in the structure's order.", "The formation energy is relative to bcc Ba and O₂ molecules.", "The gap in r²SCAN is typically 20 to 30% too narrow, by our tests."], "values": {"formation_energy_eV_per_atom": -2.75, "energy_above_hull_meV_per_atom": 10, "cohesive_energy_eV_per_atom": 5.19, "band_gap_eV": 2.74, "gap_is_direct": false, "least_direct_gap_eV": 2.75, "density_g_per_cm3": 6.05, "volume_Å3_per_atom": 21.04, "magnetic_order": "none", "dimensions_of_bonding": 3, "is_polar": false, "nearest_neighbours_Å": {"Ba–O": 2.75}, "neighbours": {"Ba1, Ba2, Ba3, Ba4 and Ba5": "6 O at 2.75 to 2.77 Å", "O1, O2, O3 and O4": "6 Ba at 2.75 to 2.77 Å"}, "shortest_distances_of_other_pairs_Å": {"Ba–Ba": 3.86}, "lowest_mixture_of_other_formulas": [{"formula": "Ba4O3", "space_group": "R-3m", "share_of_atoms": 0.7, "formation_energy_eV_per_atom": -2.317, "structure_is_from": "Alexandria"}, {"formula": "BaO2", "space_group": "I4/mmm", "share_of_atoms": 0.3, "formation_energy_eV_per_atom": -2.087, "structure_is_from": "the Materials Project"}], "energy_above_that_mixture_meV_per_atom": -502}, "measured": ["Measured on BaO (rocksalt, Fm-3m): band gap 4.0 eV.", "Measured on BaO (Fm-3m): band gap 4.2 eV (single crystal).", "Measured on BaO (Fm-3m): cohesive energy 983 kJ/mol (298 K, standard enthalpy of atomisation).", "Measured on BaO (Fm-3m): cohesive energy 5.09 eV per atom.", "Measured on BaO (Fm-3m): cohesive energy 5.04 eV per atom (with the zero-point motion left in, extrapolated to 0 K, from enthalpies of formation and atomisation).", "Measured on BaO (cubic, Fm-3m): density 5.992 g/cm³ (single crystal, 298 K).", "Measured on BaO (Fm-3m): density 5.992 g/cm³.", "Measured on BaO (NaCl type, Fm-3m): formation enthalpy -553.5 kJ/mol (298 K).", "Measured on BaO (Fm-3m): formation enthalpy -133.4 kcal/mol (heat of oxidation per mole of metal).", "Measured on BaO (NaCl type, Fm-3m): smallest direct gap 3.98 eV (single crystal, 2 K, direct gap at X point)."], "structure": {"cell": {"a": 3.865, "c": 52.048}, "sites": [["Ba", "2a", 0, 0, 0], ["Ba", "2c", "1/3", "2/3", 0.25], ["Ba", "4e", 0, 0, 0.1252], ["Ba", "4f", "1/3", "2/3", 0.0626], ["Ba", "4f", "1/3", "2/3", 0.6874], ["O", "4e", 0, 0, 0.2184], ["O", "4f", "1/3", "2/3", 0.1563], ["O", "4f", "1/3", "2/3", 0.531], ["O", "4f", "1/3", "2/3", 0.5942]], "relaxed_in": "r²SCAN", "before_relaxation": {"source": "a calculated one from the Materials Project", "space_group": "Cmcm", "cell": {"a": 3.893, "b": 6.744, "c": 52.349}, "sites": [["Ba", "4a", 0, 0, 0], ["Ba", "4c", 0, 0.3205, 0.25], ["Ba", "8f", 0, 0.0107, 0.6251], ["Ba", "8f", 0, 0.3273, 0.0625], ["Ba", "8f", 0, 0.3453, 0.6874], ["O", "8f", 0, 0.0129, 0.7183], ["O", "8f", 0, 0.322, 0.1563], ["O", "8f", 0, 0.335, 0.5309], ["O", "8f", 0, 0.3439, 0.5941]]}}, "notes_on_the_results": {"notes": ["The crystal's relaxation began in space group Cmcm with 32 atoms in the primitive cell, and ended within 0.03 Å of the higher symmetry of space group P6_3/mmc.", "Through its 6 O, each Ba shares edges with 12 Ba, and corners with 6 Ba (Ba–O–Ba 179 to 180°).", "The crystal lies 10 meV per atom above another structure of this formula, a measured one (COD 9008599) in space group Fm-3m. That structure has a formation energy of −2.759 eV per atom and 21.3 Å³ per atom, and is listed with 2 atoms in its primitive cell. On its own mesh of k-points, that structure's gap is 2.4 eV in r²SCAN.", "No moments survive from a start with parallel spins.", "The band gap is indirect, from a point near k = (0.38, 0.25, 0) to M. The least direct gap lies at M. Here k is in the reciprocal axes of the conventional cell."]}, "run_times": {"relaxation_and_ground_state": ["The learned potential PET-MAD, first guess at the structure, which DFT may not use (32 atoms): 12 s on 4 vCPUs (AMD EPYC).", "r²SCAN single point (32 atoms, 36 k-points, spin-polarised): 22 s on 16 vCPUs (AMD EPYC).", "r²SCAN relaxation, 2 runs (32 atoms): 29 s (100 k-points, 2 steps) and 31 s (36 k-points, 8 steps) on 16 vCPUs (AMD EPYC).", "r²SCAN single point with band energies, 2 runs (32 atoms, 36 k-points): 23 s (bands at 36 k-points) and 32 s (bands at 44 k-points) on 16 vCPUs (AMD EPYC).", "Together these used 37 vCPU-minutes."]}}